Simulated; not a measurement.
{"formula": "Be2GeSiP4", "space_group": "I-4", "property": "Seebeck coefficient against doping and temperature", "of": {"carriers": "holes"}, "method": {"name": "Boltzmann equation at a constant relaxation time, on r²SCAN's bands with spin–orbit coupling", "program": "The DFT code and BoltzTraP2 26.3.1"}, "notes": ["BoltzTraP2 interpolated the bands from 390 k-points that symmetry leaves distinct, and misses further points near the edges by about 1 meV.", "Each mass is that of one parabolic band with as many holes and the same conductivity or Seebeck coefficient.", "The values without an axis are for grains of all orientations side by side.", "While one sign of carrier conducts, the coefficient depends on how the relaxation time changes with energy, and not on its length. The second set of values has scattering in proportion to the density of states, which in doped crystals missed measurements by more, nearly always falling short, and sometimes had the wrong sign.", "The highest power factor is sought among the dopings of 10¹⁷ to 10²¹ per cm³ that give the coefficient the carriers' own sign, and leave the Fermi level within 0.5 eV of the gap.", "Doping only moves the Fermi level in the static crystal's bands, which is crude at 10²¹ per cm³. Phonon drag and polarons are left out, and whether the crystal can be so doped or so heated isn't calculated."], "caution": "Some of these results are doubtful; see the notes after them.", "values": {"net_doping_per_cm3": [1e+18, 1e+19, 1e+20, 1e+21], "seebeck_coefficient_microvolt_per_K": {"300 K": [515, 323, 156, 44], "600 K": [627, 429, 240, 84], "900 K": [674, 485, 291, 118]}, "seebeck_coefficient_with_scattering_by_density_of_states_microvolt_per_K": {"300 K": [398, 217, 96, 27], "600 K": [541, 347, 175, 53], "900 K": [565, 416, 229, 78]}, "seebeck_coefficient_by_axis_microvolt_per_K": {"a": {"300 K": [515, 322, 154, 44], "600 K": [626, 428, 239, 84], "900 K": [672, 485, 290, 118]}, "c": {"300 K": [516, 324, 159, 44], "600 K": [629, 432, 242, 84], "900 K": [677, 487, 292, 118]}}, "conductivity_over_relaxation_time_1e18_per_ohm_m_s": {"300 K": [0.062, 0.61, 6.1, 60], "600 K": [0.061, 0.61, 6.1, 59], "900 K": [0.061, 0.6, 6.0, 58]}, "conductivity_over_relaxation_time_by_axis_1e18_per_ohm_m_s": {"a": {"300 K": [0.063, 0.63, 6.3, 61], "600 K": [0.062, 0.62, 6.2, 59], "900 K": [0.062, 0.61, 6.1, 58]}, "c": {"300 K": [0.058, 0.58, 5.9, 60], "600 K": [0.059, 0.59, 5.9, 58], "900 K": [0.059, 0.59, 5.9, 57]}}, "undoped_seebeck_coefficient_microvolt_per_K": {"600 K": 40, "900 K": 97}, "undoped_seebeck_coefficient_with_scattering_by_density_of_states_microvolt_per_K": {"600 K": -675, "900 K": -433}, "undoped_seebeck_coefficient_by_axis_microvolt_per_K": {"a": {"600 K": -2, "900 K": 61}, "c": {"600 K": 140, "900 K": 183}}, "undoped_conductivity_over_relaxation_time_1e18_per_ohm_m_s": {"600 K": 0.00014, "900 K": 0.0091}, "undoped_conductivity_over_relaxation_time_by_axis_1e18_per_ohm_m_s": {"a": {"600 K": 0.00015, "900 K": 0.0096}, "c": {"600 K": 0.00013, "900 K": 0.0081}}, "undoped_carriers_of_each_sign_per_cm3": {"600 K": 1100000000000000.0, "900 K": 7.8e+16}, "fermi_level_below_the_valence_band_top_eV": {"300 K": [-0.07, -0.01, 0.07, 0.27], "600 K": [-0.22, -0.1, 0.03, 0.26], "900 K": [-0.39, -0.21, -0.02, 0.25]}, "conductivity_mass_in_electron_masses": {"300 K": [0.46, 0.46, 0.46, 0.47], "600 K": [0.46, 0.46, 0.46, 0.48], "900 K": [0.47, 0.47, 0.47, 0.49]}, "seebeck_mass_in_electron_masses": {"300 K": [1.2, 1.2, 1.4, 1.5], "600 K": [1.4, 1.4, 1.4, 1.5], "900 K": [1.5, 1.5, 1.5, 1.5]}, "highest_power_factor_over_relaxation_time_1e10_W_per_m_K2_s": {"300 K": 16, "600 K": 47, "900 K": 82}, "doping_at_that_power_factor_per_cm3": {"300 K": 2e+20, "600 K": 4e+20, "900 K": 7e+20}, "seebeck_coefficient_at_that_power_factor_microvolt_per_K": {"300 K": 105, "600 K": 132, "900 K": 141}, "gap_of_these_bands_eV": 1.07}, "structure": {"cell": {"a": 5.152, "c": 10.293}, "sites": [["Be", "2a", 0, 0, 0], ["Be", "2c", 0, 0.5, 0.25], ["Ge", "2b", 0, 0, 0.5], ["Si", "2d", 0, 0.5, 0.75], ["P", "8g", 0.2306, 0.2437, 0.1274]], "relaxed_in": "r²SCAN", "starting_structure": "a calculated one from the Open Quantum Materials Database"}, "ground_state": {"method": "r²SCAN", "program": "dft", "energy_above_hull_meV_per_atom": 0, "magnetic_order": "none"}, "notes_on_the_results": {"notes": ["The bands have a gap of 1.07 eV, against a gap of 1.09 eV without spin–orbit coupling.", "Within 0.3 eV of their top, the valence bands have maxima at Γ (one valley), at Γ (one valley, 0.03 eV lower) and at Γ (one valley, 0.10 eV lower).", "At 900 K and light doping, the undoped crystal's own electrons and holes shrink the second set's values, which then hang on the gap.", "The undoped values hang on the gap, and the coefficient above all on the assumption that electrons and holes have the same relaxation time. At 600 and 900 K the two sets disagree even in its sign, so the bands alone don't settle it. At 600 and 900 K they hold only for a perfect crystal, since a real one's defects can outnumber so few carriers. At 600 K the coefficient can be tens of μV/K off, since the sums count no state over 18 kT from the Fermi level. At 300 K the gap is too wide for the sums to give them.", "The remaining notes are on the crystal's structure and ground state.", "At its size, the gap in r²SCAN is typically 20 to 40% too narrow, by our tests, and can be under half the real one."], "on_the_method": {"known_error": "In our only tests with gaps over 1 eV in r²SCAN, on three oxides and TiCoSb, whose gaps reach 2.2 eV, it fell short of all 14 measured coefficients, typically by a third."}}, "run_times": {"this_property": ["r²SCAN+SOC single point with band energies, 4 runs (8 atoms, 75 k-points): from 8 s (bands at 39 k-points) to 23 s (bands at 186 k-points) on 16 vCPUs (AMD EPYC), summing to 65 s.", "BoltzTraP2, band interpolation and Boltzmann transport (8 atoms, 14 bands, 390 irreducible k-points): 21 s on 4 vCPUs (AMD EPYC).", "BoltzTraP2, band interpolation and search for valleys (8 atoms, 14 bands, 390 irreducible k-points): 20 s on 4 vCPUs (AMD EPYC).", "Together these used 20 vCPU-minutes."]}}